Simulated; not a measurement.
{"formula": "K3Cu3As2", "space_group": "R-3m", "property": "Seebeck coefficient against doping and temperature", "of": {"carriers": "holes"}, "method": {"name": "Boltzmann equation at a constant relaxation time, on HSE06's bands with spin–orbit coupling", "program": "The DFT code and BoltzTraP2 26.3.1", "known_error": "In our only tests with gaps over 1 eV in r²SCAN, on three oxides and TiCoSb, whose gaps reach 2.2 eV, it fell short of all 14 measured coefficients, typically by a third. Our tests had bands that were fitted to HSE06's levels at fewer k-points."}, "notes": ["Each mass is that of one parabolic band with as many holes and the same conductivity or Seebeck coefficient.", "The values without an axis are for grains of all orientations side by side.", "While one sign of carrier conducts, the coefficient depends on how the relaxation time changes with energy, and not on its length. The second set of values has scattering in proportion to the density of states, which in doped crystals missed measurements by more, nearly always falling short, and sometimes had the wrong sign.", "Doping only moves the Fermi level in the static crystal's bands, which is crude at 10²¹ per cm³. Phonon drag and polarons are left out, and whether the crystal can be so doped or so heated isn't calculated.", "The remaining notes are on the crystal's structure and ground state.", "The gap in r²SCAN is typically 20 to 30% too narrow, by our tests."], "caution": "Some of these results are doubtful; see the notes after them.", "values": {"net_doping_per_cm3": [1e+18, 1e+19, 1e+20, 1e+21], "seebeck_coefficient_microvolt_per_K": {"300 K": [669, 471, 276, 101], "600 K": [749, 550, 353, 163], "900 K": [790, 592, 394, 199]}, "seebeck_coefficient_with_scattering_by_density_of_states_microvolt_per_K": {"300 K": [617, 419, 225, 62], "600 K": [701, 503, 305, 118], "900 K": [748, 550, 352, 159]}, "seebeck_coefficient_by_axis_microvolt_per_K": {"a": {"300 K": [677, 479, 284, 105], "600 K": [754, 556, 358, 167], "900 K": [796, 598, 400, 205]}, "c": {"300 K": [664, 466, 271, 99], "600 K": [745, 546, 349, 159], "900 K": [786, 588, 390, 195]}}, "conductivity_over_relaxation_time_1e18_per_ohm_m_s": {"300 K": [0.027, 0.27, 2.7, 22], "600 K": [0.02, 0.2, 2.0, 17], "900 K": [0.015, 0.15, 1.5, 14]}, "conductivity_over_relaxation_time_by_axis_1e18_per_ohm_m_s": {"a": {"300 K": [0.016, 0.16, 1.6, 14], "600 K": [0.013, 0.13, 1.3, 11], "900 K": [0.01, 0.1, 0.99, 9.1]}, "c": {"300 K": [0.048, 0.48, 4.7, 38], "600 K": [0.034, 0.34, 3.4, 29], "900 K": [0.026, 0.26, 2.5, 23]}}, "fermi_level_below_the_valence_band_top_eV": {"300 K": [-0.14, -0.08, -0.02, 0.07], "600 K": [-0.34, -0.22, -0.1, 0.04], "900 K": [-0.56, -0.39, -0.21, -0.01]}, "conductivity_mass_in_electron_masses": {"300 K": [1.0, 1.0, 1.1, 1.3], "600 K": [1.4, 1.4, 1.4, 1.6], "900 K": [1.8, 1.8, 1.9, 2.1]}, "seebeck_mass_in_electron_masses": {"300 K": [3.9, 3.9, 3.9, 3.7], "600 K": [3.6, 3.6, 3.6, 3.4], "900 K": [3.3, 3.3, 3.3, 3.2]}, "highest_power_factor_over_relaxation_time_1e10_W_per_m_K2_s": {"300 K": 27, "600 K": 46, "900 K": 54}, "doping_at_that_power_factor_per_cm3": {"300 K": 4e+20, "600 K": 8e+20, "900 K": 1e+21}, "seebeck_coefficient_at_that_power_factor_microvolt_per_K": {"300 K": 164, "600 K": 181, "900 K": 199}, "gap_of_these_bands_eV": 2.04}, "structure": {"cell": {"a": 5.749, "c": 20.505}, "sites": [["K", "3a", 0, 0, 0], ["K", "6c", 0, 0, 0.4105], ["Cu", "9d", 0.5, 0, 0.5], ["As", "6c", 0, 0, 0.2469]], "relaxed_in": "r²SCAN", "starting_structure": "a calculated one from the Materials Project"}, "ground_state": {"method": "r²SCAN", "program": "dft", "energy_above_hull_meV_per_atom": 0, "magnetic_order": "none"}, "notes_on_the_results": {"notes": ["HSE06's levels were calculated at every k-point. A rough fit to them, from r²SCAN's bands, served only to choose the first of those k-points.", "The bands have a gap of 2.04 eV, against a gap of 1.42 eV in r²SCAN with spin–orbit coupling.", "Within 0.3 eV of their top, the valence bands have maxima at the zone-boundary point k = (0, 0.5, 1) (3 valleys), at the zone-boundary point k = (0, 0, 1.5) (one valley, 0.03 eV lower), at the zone-boundary point k = (0, 0, 1.5) (one valley, 0.10 eV lower) and at a point near k = (0.21, 0.23, 1.49) (6 valleys, 0.20 eV lower). Here k is in the reciprocal axes of the conventional cell. Valleys with a barrier of under 15 meV between them count as one. Where two bands cross, the interpolation can make the crossing look like a valley.", "The sums count the calculated bands' states within 1.2 eV of the band edges, with BoltzTraP2's limit on the Fermi function's argument (fd._FD_XMAX) set to 60. For the second set, our script finds the mean squared velocity at each energy in bins of 0.005 meV, on up to eight randomly shifted k-meshes.", "BoltzTraP2 interpolated the bands from 287 k-points that symmetry leaves distinct, and misses further points near the edges by about 1 meV. As a check, the sums were repeated with those further points in the interpolation, with other random shifts. That changes the given tables of Seebeck coefficients and conductivities by 1% or less, with a coefficient's size taken as at least 86 μV/K and at most 500.", "The highest power factor is sought among the dopings of 10¹⁷ to 10²¹ per cm³ that give the coefficient the carriers' own sign, and leave the Fermi level within 0.5 eV of the gap. At 900 K it is still rising at one of those limits."]}, "run_times": {"this_property": ["r²SCAN+SOC single point with band energies, 5 runs (8 atoms, 4×4×4 k-mesh): from 10 s (bands at 23 k-points) to 26 s (bands at 114 k-points) on 16 vCPUs (AMD EPYC), summing to 86 s.", "r²SCAN+SOC single point with band energies (8 atoms, 4×4×4 k-mesh, bands at 5 k-points): 18 s on 4 vCPUs (AMD EPYC).", "Gaussian-process model of a hybrid's correction to the bands, 4 runs: 1 to 2 s each on 4 vCPUs (Intel Xeon), summing to 6 s.", "HSE06+SOC single point with band energies, 3 runs (8 atoms, 25 k-points, light settings): from 87 s (bands at 12 k-points) to 1.7 min (bands at 18 k-points) on 16 vCPUs (AMD EPYC), summing to 4.6 min.", "HSE06+SOC single point with band energies, 4 runs (8 atoms, 25 k-points, light settings): from 2.0 min (bands at 6 k-points) to 17 min (bands at 107 k-points) on 16 vCPUs (Intel Xeon), summing to 36 min.", "BoltzTraP2, band interpolation and Boltzmann transport, 2 runs (8 atoms, 8 bands): 10 s (287 irreducible k-points) and 14 s (319 irreducible k-points) on 4 vCPUs (AMD EPYC).", "BoltzTraP2, band interpolation and search for valleys (8 atoms, 8 bands, 287 irreducible k-points): 3 s on 4 vCPUs (AMD EPYC).", "Together these used 11 vCPU-hours."]}}